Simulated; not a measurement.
{"formula": "Mn3CoAl4", "space_group": "P4/mmm", "property": "surface energy and work function", "of": {"face": "(0 0 1)", "terminations": ["Al, with Co at 1.41 Å beneath it as cut", "Mn, with Al at 1.75 Å, Mn at 3.53 Å and Al at 5.32 Å beneath it as cut"]}, "method": {"name": "r²SCAN on a slab", "program": "dft", "known_error": "In our r²SCAN tests on four faces of Fe and Ni, work functions were 0.25 to 1.0 eV too low, and Fe's mean surface energy matched measurement; other magnets' are untested."}, "notes": ["The slab was started in the crystal's magnetic order, and no other was tried at the face.", "The surface stress is rough: in our test on one face of a metal, it went from 0.8 to 1.9 N/m with the mesh and the thickness.", "The moments are sizes, for each element's outermost atoms, however deep those lie. Each is within a sphere whose radius is about 0.4 of its atom's shortest bond, so a change in that bond at the face changes the value by that alone.", "The cut breaks 50.5 Mn–Al (2.64 Å) bonds per nm², for the two new faces together.", "The slab's two sides differ, so its energy and stress are their means, and any pair of numbers is in the order of the terminations.", "The slab is bare and stoichiometric. A learned potential (PET-OMat) chose its cut and starting positions, from which r²SCAN relaxed it, with its middle held. A reconstruction may have been missed, and no other thickness was tried.", "The remaining notes are on the crystal's structure and ground state.", "r²SCAN puts the magnetic metals Cr, Fe and Co too low in energy beside many of their compounds, so one that has been made can seem unstable, most of all where that element is among its competing phases.", "r²SCAN can give a metal moments that are too large, or that the real one lacks, and can choose the wrong order.", "r²SCAN's large moments on Mn made several metals' volumes over 5% too large in our tests."], "values": {"mean_surface_energy_J_per_m2": 1.91, "work_function_eV": [3.32, 3.74], "mean_tensile_surface_stress_averaged_over_directions_N_per_m": -0.2, "outer_atoms_move_out_from_slab_middle_A": [{"Al": -0.03}, {"Mn": -0.02}], "moment_within_spheres_of_topmost_atoms_μB": [{"Co": 0.73, "Mn": 3.14}, {"Co": 0.73, "Mn": 3.83}], "their_moment_within_spheres_in_the_crystal_μB": [{"Co": 0.6, "Mn": 3.07}, {"Co": 0.6, "Mn": 3.07}]}, "structure": {"cell": {"a": 2.814, "c": 13.357}, "sites": [["Mn", "1a", 0, 0, 0], ["Mn", "2g", 0, 0, 0.2646], ["Co", "1b", 0, 0, 0.5], ["Al", "2h", 0.5, 0.5, 0.1334], ["Al", "2h", 0.5, 0.5, 0.3947]], "relaxed_in": "r²SCAN", "starting_structure": "a calculated one from the Alexandria database", "slab": {"atoms": 8, "thickness_A": 13.4, "surface_cell": {"a": 2.81, "b": 2.81, "gamma": 90.0}}}, "ground_state": {"method": "r²SCAN", "program": "dft", "energy_above_hull_meV_per_atom": 10, "magnetic_order": "ferrimagnetic"}, "notes_on_the_results": {"notes": ["Another cut of this face gives 1.94 J/m², as the mean of its two sides."]}, "run_times": {"this_property": ["The learned potential PET-OMat, first guess at the structure, which DFT may not use (8 atoms): 14 s on 4 vCPUs (AMD EPYC).", "The learned potential PET-OMat, screening and relaxations of candidate slabs, 3 runs (at most 96 atoms): from 26 s (1 face) to 2.5 min (15 faces) on 16 vCPUs (AMD EPYC), summing to 3.5 min.", "r²SCAN relaxation in a fixed cell, 5 runs (spin-polarised, cell with vacuum): from 12 s (8 atoms, 169 k-points, 4 steps) to 78 s (40 atoms, 39 k-points, 4 steps) on 16 vCPUs, summing to 4.2 min.", "r²SCAN single point, 6 runs (spin-polarised): from 13 s (8 atoms, 2,000 k-points) to 96 s (32 atoms, 100 k-points, cell with vacuum) on 16 vCPUs, summing to 6.2 min.", "r²SCAN single point, 2 runs (8 atoms, 400 k-points, spin-polarised, cell with vacuum): 36 to 49 s each on 4 vCPUs (AMD EPYC).", "Together these used 3.8 vCPU-hours.", "These runs were for 5 cuts of its faces together."]}}